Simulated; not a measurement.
{"formula": "Cs2(O2)F6", "space_group": "P1", "property": "orbital make-up of the electronic states", "method": {"name": "r²SCAN, with Löwdin's projections of the states", "program": "our DFT code", "known_error": "In our tests on 61 crystals, our DFT code and VASP agreed within 0.05 eV on a centre and 1 point on a share nine times in ten, but another choice of orbitals often changes a share by 10 to 60% of itself, and typically moves a centre by 0.1 eV, or by 0.3 for an early metal's d and 0.7 for a metal's p."}, "notes": ["Our DFT code projects the states on free atoms' orbitals, made orthogonal by Löwdin's method, and our own script averages over energy, so counts and shares are approximate.", "A shell's centre is the mean energy of the middle 80% of its filled states, over all its element's atoms, and its marks are the means around their 10% and 90% points. Its count includes its share of the bonds, so a formally empty shell has one too.", "What a shell has below the lowest energy that is counted, as in the 2s bands of N, O and F, is left out, so its count can be short.", "Energies are from the valence-band top, and states are counted down to −12 eV, or −17 for Cs 5p. A shell may have gaps between its marks, so its centre is a mean and needn't be a level. Weight in a distant band can pull a mark far out, and the centre too.", "The shares of the highest filled and the lowest empty state are means over any states that are degenerate with them. Those within 0.3 eV can differ, since a flatter band nearby can outweigh that state.", "The rest of the states lies in shells that aren't named, such as most elements' outer s, or in no orbital, as between the atoms. Most metals' empty p shells aren't projected on, so their neighbours' counts and shares take in part of that weight.", "The empty d shell of Cs isn't projected on, so the other atoms' shares take in part of that weight.", "These states are calculated without spin–orbit coupling, which would split Cs 5p.", "The remaining notes are on the crystal's structure and ground state.", "DFT overbinds the F₃⁻ ion. In our test of the free ion, F⁻ and F₂ bind by 1.03 eV in CCSD(T), but by 1.76 in r²SCAN and 1.24 in HSE06. So a crystal that holds it can seem more stable than it is, by about that difference for each ion. In our tests on three salts of Br₃⁻ and I₃⁻, which are measured from the solid halogens, r²SCAN and HSE06 differed by under 0.1 eV, against 0.6 to 0.7 for those of F₃⁻.", "The gap of a halide in r²SCAN is typically 25 to 35% too narrow, by our tests."], "caution": "The crystal's structure or ground state is in some doubt; see the notes after the results.", "structure": {"cell": {"a": 5.598, "b": 6.473, "c": 6.263, "alpha": 62.91, "beta": 88.33, "gamma": 89.88}, "sites": [["Cs", "1a", 0, 0, 0], ["Cs", "1a", 0.4846, 0.2916, 0.391], ["O", "1a", 0.8053, 0.6118, 0.752], ["O", "1a", 0.9475, 0.6812, 0.5953], ["F", "1a", 0.4585, 0.7158, 0.4865], ["F", "1a", 0.4865, 0.929, 0.2105], ["F", "1a", 0.5058, 0.1705, 0.9181], ["F", "1a", 0.9386, 0.4961, 0.0214], ["F", "1a", 0.982, 0.0071, 0.5052], ["F", "1a", 0.9894, 0.4427, 0.5076]], "relaxed_in": "r²SCAN", "starting_structure": "a calculated one from the Alexandria database"}, "values": {"filled_shells": {"Cs 5p": {"electrons_per_atom": 6.0, "centre_eV": -4.77, "lower_mark_eV": -5.2, "upper_mark_eV": -3.7}, "O 2p": {"electrons_per_atom": 3.4, "centre_eV": -6.84, "lower_mark_eV": -8.4, "upper_mark_eV": -1.8}, "F 2p": {"electrons_per_atom": 5.4, "centre_eV": -1.65, "lower_mark_eV": -4.7, "upper_mark_eV": -0.5}}, "shares_within_0.3_eV_of_the_valence_band_top_percent": {"F 2p": 93, "O 2p": 3, "the rest": 4}, "shares_within_0.3_eV_of_the_conduction_band_bottom_percent": {"F 2p": 53, "O 2p": 45, "the rest": 3}, "shares_of_the_highest_filled_state_percent": {"F 2p": 94, "O 2p": 2, "the rest": 4}, "shares_of_the_lowest_empty_state_percent": {"F 2p": 61, "O 2p": 36, "the rest": 3}}, "ground_state": {"method": "r²SCAN", "program": "our DFT code", "energy_above_hull_meV_per_atom": 29, "magnetic_order": "none"}, "notes_on_the_results": {"notes": ["The highest energy at which Cs 5p holds most of the states is −4.45 eV, and the next band begins 0.70 eV above that.", "The remaining notes are on the crystal's structure and ground state.", "The crystal's relaxation moved far from the starting structure."]}, "run_times": {"this_property": ["Our DFT code, r²SCAN single point with density of states (10 atoms, 5×5×5 k-mesh, 10×10×10 k-mesh for the density of states): 97 s on 16 vCPUs (Intel Xeon)."]}}